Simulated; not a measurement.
{"formula": "K4Ru(NO2)6", "space_group": "R-3", "property": "surface energy and band edges", "of": {"face": "(0 0 0 1)", "termination": "K, with 3 O at 1.01 Å beneath it as cut"}, "method": {"name": "r²SCAN on a slab, with HSE06 for the band edges that are marked so", "program": "dft", "known_error": "In our tests on ten faces, ionisation energies were on average 0.4 eV off in HSE06 and 0.8 in r²SCAN, and up to 1.1 and 1.7 too low (MgO), and seven faces' affinities 0.3 and 0.4 eV off on average, and up to 0.9 and 1.2; the surface energy is untested."}, "notes": ["The cut breaks 12.6 K–O (2.85 Å) bonds per nm², for the two new faces together.", "The slab is bare and stoichiometric. A learned potential (PET-OMat) chose its cut and starting positions, from which r²SCAN relaxed it, with its middle held. A reconstruction may have been missed.", "The remaining notes are on the crystal's structure and ground state.", "The gap in r²SCAN is typically 20 to 30% too narrow, by our tests."], "values": {"surface_energy_J_per_m2": 0.18, "ionisation_energy_eV": 4.39, "electron_affinity_eV": 1.62, "ionisation_energy_hse06_eV": 5.15, "electron_affinity_hse06_eV": 1.09, "gap_at_face_eV": 2.77, "tensile_surface_stress_averaged_over_directions_N_per_m": -0.1, "outer_atoms_move_out_from_slab_middle_A": {"K": -0.2}}, "structure": {"cell": {"a": 7.41, "c": 22.289}, "sites": [["K", "6c", 0, 0, 0.1908], ["K", "6c", 0, 0, 0.38], ["Ru", "3a", 0, 0, 0], ["N", "18f", 0.0764, 0.5436, 0.6123], ["O", "18f", 0.0272, 0.7623, 0.7139], ["O", "18f", 0.0218, 0.7501, 0.9028]], "relaxed_in": "r²SCAN", "starting_structure": "a measured one from the Crystallography Open Database", "slab": {"atoms": 69, "thickness_A": 22.3, "surface_cell": {"a": 7.41, "b": 7.41, "gamma": 120.0}}}, "ground_state": {"method": "r²SCAN", "program": "dft", "energy_above_hull_meV_per_atom": 97, "magnetic_order": "none"}, "run_times": {"this_property": ["The learned potential PET-OMat, first guess at the structure, which DFT may not use (23 atoms): 9 s on 4 vCPUs (AMD EPYC).", "The learned potential PET-OMat, screening and relaxations of candidate slabs, 3 runs (at most 128 atoms): from 2.1 min (1 face) to 13 min (13 faces) on 16 vCPUs, summing to 17 min.", "r²SCAN relaxation in a fixed cell, 6 runs (cell with vacuum): from 16 s (46 atoms, 9 k-points, 7 steps) to 71 s (115 atoms, 6 k-points, 6 steps) on 16 vCPUs (AMD EPYC), summing to 3.1 min.", "r²SCAN single point, 8 runs (cell with vacuum): from 9 s (46 atoms, 4 k-points) to 40 s (115 atoms, 6 k-points) on 16 vCPUs, summing to 2.5 min.", "r²SCAN single point, 4 runs: from 10 s (23 atoms, 36 k-points) to 13 s (46 atoms, 4 k-points, cell with vacuum) on 4 vCPUs (AMD EPYC), summing to 43 s.", "r²SCAN single point with band energies, 3 runs (cell with vacuum): from 22 s (69 atoms, 9 k-points, bands at 8 k-points) to 95 s (115 atoms, 6 k-points, bands at 17 k-points) on 16 vCPUs (AMD EPYC), summing to 2.4 min.", "r²SCAN single point with band energies (23 atoms, 25 k-points, bands at 1 k-point): 5 s on 4 vCPUs (AMD EPYC).", "HSE06 single point with band energies (23 atoms, 25 k-points, bands at 2 k-points): 23 s on 16 vCPUs (Intel Xeon).", "HSE06 single point, 3 runs (4 k-points, cell with vacuum): from 21 s (46 atoms) to 77 s (69 atoms) on 16 vCPUs (AMD EPYC), summing to 2.4 min.", "Together these used 7.6 vCPU-hours.", "These runs were for 3 cuts of its faces together."]}}